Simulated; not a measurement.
{"formula": "Ba2Cu2IrO6", "space_group": "C2/m", "property": "electric field gradients and quadrupole couplings", "method": {"name": "r²SCAN+U (U = 3 eV on Cu)", "program": "dft", "known_error": "These runs use the DFT code's usual PAW data, as the ground state did."}, "notes": ["The gradients are for atoms at rest. Vzz is the tensor's principal value of largest size. A coupling is the size of eQVzz/h, for the isotope's tabulated quadrupole moment Q (Stone, IAEA, INDC(NDS)-0833, 2021). A site's number counts its element's sites in the structure's order.", "Spin–orbit coupling is left out, which can move the gradients at and beside Ir. In our tests it moved some heavy elements' by next to nothing, and Bi's in Bi₂Se₃ by over half.", "The gradients are those of the magnetic state, whose order, uneven filling of the orbitals or slight distortion can give a site a gradient or an asymmetry that the structure's symmetry forbids. Where it makes a site's atoms differ, the largest is given. An NQR line leaves out the hyperfine field of that order, which would split it.", "The gradient at Ir depends on how its open d shell is filled, which spin–orbit coupling, left out here, can change. In our tests on four salts of Fe with nearly degenerate d orbitals, the splittings were mostly 1.6 to 3 times too large.", "The remaining notes are on the crystal's structure and ground state.", "The ground state's two gaps alone don't show whether spin–orbit coupling has inverted the bands.", "The magnetic orders were compared without spin–orbit coupling, which is strong on Ir, and can change which is lowest.", "r²SCAN+U can choose the wrong magnetic order, or give one to a crystal that really has none."], "caution": "The crystal's structure or ground state is in some doubt; see the notes after the results.", "values": {"sites": {"Ba": {"Vzz_1e21_V_per_m2": -3.12, "asymmetry": 0.36, "isotope": "137Ba", "quadrupole_coupling_size_MHz": 17.8, "highest_NQR_line_MHz": 9.09}, "Cu": {"Vzz_1e21_V_per_m2": 13.1, "asymmetry": 0.09, "isotope": "63Cu", "quadrupole_coupling_size_MHz": 69.9, "highest_NQR_line_MHz": 35.0}, "Ir": {"Vzz_1e21_V_per_m2": -4.66, "asymmetry": 0.7, "Vzz_axis": "at 51° to its shortest bond (to O)", "isotope": "191Ir", "quadrupole_coupling_size_MHz": 92.0, "highest_NQR_line_MHz": 49.6}, "O1": {"Vzz_1e21_V_per_m2": 8.56, "asymmetry": 0.31, "isotope": "17O", "quadrupole_coupling_size_MHz": 5.3, "highest_NQR_line_MHz": 1.56}, "O2": {"Vzz_1e21_V_per_m2": 8.84, "asymmetry": 0.15, "isotope": "17O", "quadrupole_coupling_size_MHz": 5.47, "highest_NQR_line_MHz": 1.63}}}, "structure": {"cell": {"a": 10.434, "b": 5.817, "c": 6.482, "beta": 127.2}, "sites": [["Ba", "4i", 0.2336, 0, 0.6764], ["Cu", "4i", 0.4084, 0, 0.2502], ["Ir", "2a", 0, 0, 0], ["O", "4i", 0.2336, 0, 0.2614], ["O", "8j", 0.0008, 0.2291, 0.7817]], "relaxed_in": "r²SCAN+U (U = 3 eV on Cu)", "starting_structure": "a calculated one from the Alexandria database"}, "ground_state": {"method": "r²SCAN+U", "program": "dft", "energy_above_hull_meV_per_atom": 72, "magnetic_order": "antiferromagnetic", "kind_of_order_is_decided_in_this_method": false}, "notes_on_the_results": {"notes": ["The gradient at Ir is less sure than the known error says.", "The remaining notes are on the crystal's structure and ground state.", "The crystal's relaxation began in space group R-3m with 11 atoms in the primitive cell, and didn't keep that symmetry.", "The magnetic order is undecided, since the states that were compared may fill their orbitals differently.", "The crystal has moments on Ir, which has no U, and in our tests on such compounds so narrow a gap in r²SCAN+U was typically a seventh of HSE06's."]}, "run_times": {"this_property": ["r²SCAN+U single point with electric field gradients (22 atoms, 350 k-points, spin-polarised): 94 s on 16 vCPUs (Intel Xeon)."]}}